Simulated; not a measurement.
{"formula": "La3CoSb", "space_group": "Pm-3m", "property": "electric field gradients and quadrupole couplings", "method": {"name": "r²SCAN+rVV10", "program": "dft", "known_error": "These runs use the DFT code's usual PAW data, as the ground state did."}, "notes": ["The gradients are for atoms at rest. Vzz is the tensor's principal value of largest size. A coupling is the size of eQVzz/h, for the isotope's tabulated quadrupole moment Q (Stone, IAEA, INDC(NDS)-0833, 2021).", "Spin–orbit coupling is left out, which can move the gradients at and beside Sb. In our tests it moved some heavy elements' by next to nothing, and Bi's in Bi₂Se₃ by over half.", "The gradients are those of the magnetic state, whose order, uneven filling of the orbitals or slight distortion can give a site a gradient or an asymmetry that the structure's symmetry forbids. Where it makes a site's atoms differ, the largest is given. An NQR line leaves out the hyperfine field of that order, which would split it.", "The remaining notes are on the crystal's structure and ground state.", "r²SCAN puts the magnetic metals Cr, Fe and Co too low in energy beside many of their compounds, so one that has been made can seem unstable, most of all where that element is among its competing phases."], "caution": "The crystal's structure or ground state is in some doubt; see the notes after the results.", "values": {"sites": {"La": {"Vzz_1e21_V_per_m2": 10.1, "asymmetry": 0.0, "Vzz_axis": "along ⟨100⟩ (towards a neighbouring Co)", "isotope": "139La", "quadrupole_coupling_size_MHz": 50.3, "highest_NQR_line_MHz": 10.8}, "Co": {"Vzz_1e21_V_per_m2": 0.0}, "Sb": {"Vzz_1e21_V_per_m2": 0.0}}}, "structure": {"cell": {"a": 5.24}, "sites": [["La", "3c", 0, 0.5, 0.5], ["Co", "1b", 0.5, 0.5, 0.5], ["Sb", "1a", 0, 0, 0]], "relaxed_in": "r²SCAN+rVV10", "starting_structure": "a calculated one from the Alexandria database"}, "ground_state": {"method": "r²SCAN+rVV10", "program": "dft", "energy_above_hull_meV_per_atom": 106, "magnetic_order": "antiferromagnetic"}, "notes_on_the_results": {"notes": ["Among the atoms of La, Vzz lies along 3 different directions.", "The remaining notes are on the crystal's structure and ground state.", "Another structure of this formula, one from Alexandria in space group Pnma, lies 95 meV per atom below the crystal.", "DFT often gives a metal weak moments that the real one lacks, so this one's may not be real."]}, "run_times": {"this_property": ["r²SCAN+rVV10 single point with electric field gradients, 2 runs (10 atoms, 11×11×11 k-mesh, spin-polarised): 3.1 to 5.2 min each on 4 vCPUs (Intel Xeon).", "r²SCAN+rVV10 search for the lowest filling of the orbitals with electric field gradients (10 atoms, 11×11×11 k-mesh, spin-polarised): 3.8 min on 4 vCPUs (Intel Xeon).", "r²SCAN+rVV10 single point with electric field gradients on a coarser k-mesh as a check (10 atoms, 9×9×9 k-mesh, spin-polarised): 1.8 min on 4 vCPUs (Intel Xeon).", "Together these used 56 vCPU-minutes."]}}